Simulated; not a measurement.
{"formula": "C12H12CuN8", "space_group": "P-1", "property": "relaxed structure and formation energy", "method": {"name": "r²SCAN+rVV10", "program": "dft", "known_error": "On molecular and organic crystals with hydrogen in our tests, none with a Hubbard U, it put 14 formation energies 0.1 eV per atom below their measured enthalpies, and made volumes 5% too small, on average. Its competing phases and elements may have used any of our builds. Put on one zero, their energies agreed within 0.13 meV per atom in nine of ten, but about one magnetic run in fifty ended in another state."}, "notes": ["The hull is built from a list of measured and predicted phases of these elements, in the same method. Most of those were relaxed by a learned potential and then loosely by DFT, which in a few left the potential's cell as it was.", "In our tests the cohesive energies of 22 transition metals missed by 0.4 eV per atom on average, and a compound carries its elements' errors in proportion.", "The formation energy leaves out zero-point energy, which matters with so much hydrogen.", "The cohesive energy is relative to free atoms, and not to free molecules.", "An organic compound can lie far above the hull and still keep, since its bonds change only over high barriers.", "The groups are judged by their atoms' distances, and leave out bonds to metals.", "A label such as C1 counts that element's sites, in the structure's order.", "The formation energy is relative to fcc Cu, graphite, N₂ molecules and H₂ molecules.", "Our list of phases has no other structure of this formula, so none was compared.", "r²SCAN makes azides too stable beside N₂. In our tests without dispersion, 11 metal azides all came out below their measured formation enthalpies (Gray and Waddington, 1956, Proc. R. Soc. Lond. A 235, 106), by 0.5 to 1.1 eV for each N₃ group. So an azide can seem stable though the real one would release energy by giving off N₂.", "Without a U, the gap in r²SCAN+rVV10 of a compound with moments on an open d shell can be several times too narrow.", "r²SCAN+rVV10 can choose the wrong magnetic order, or give one to a crystal that really has none."], "caution": "Some of these results are doubtful; see the notes after them.", "values": {"formation_energy_eV_per_atom": 0.081, "energy_above_hull_meV_per_atom": 274, "cohesive_energy_eV_per_atom": 4.86, "band_gap_eV": 1.28, "gap_is_direct": true, "least_direct_gap_eV": 1.28, "density_g_per_cm3": 1.73, "volume_Å3_per_atom": 9.66, "magnetic_order": "ferromagnetic", "kind_of_order_is_decided_in_this_method": false, "net_moment_μB_per_formula_unit": 1.0, "covalent_groups_of_non_metals_per_formula_unit": {"C12H12N2": 1, "N3": 2}, "dimensions_of_bonding": 0, "is_polar": false, "nearest_neighbours_Å": {"C–H": 1.08, "N–N": 1.16, "C–N": 1.33, "C–C": 1.38, "Cu–N": 1.97}, "neighbours": {"Cu": "6 N (4 at 1.97 to 2.02 and 2 at 2.39 to 2.63 Å) [2 more N at 2.80 to 2.82 Å]", "C1 and C11": "1 H at 1.08 Å, 1 N at 1.33 Å and 1 C at 1.38 to 1.39 Å (N–C–C 122°)", "C2, C4, C8 and C10": "1 H at 1.08 to 1.09 Å and 2 C at 1.38 to 1.39 Å (C–C–C 119 to 120°)", "C3 and C12": "3 C at 1.39 to 1.49 Å", "C5 and C7": "1 N at 1.35 Å and 2 C at 1.39 to 1.47 Å", "C6 and C9": "3 H at 1.09 Å and 1 C at 1.49 Å", "N1": "1 N at 1.20 Å and 2 Cu at 1.99 and 2.63 Å", "N2 and N5": "2 C at 1.33 to 1.35 Å (119° apart) and 1 Cu at 2.02 Å", "N3 and N8": "2 N at 1.16 to 1.20 Å (176 to 177° apart)", "N4": "1 N at 1.16 Å", "N6": "1 N at 1.19 Å and 1 Cu at 1.97 Å (N–N–Cu 125°)", "N7": "1 N at 1.16 Å and 1 Cu at 2.39 Å (N–N–Cu 132°)", "H1, H2, H3, H4, H5, H6, H7, H8, H9, H10, H11 and H12": "1 C at 1.08 to 1.09 Å"}, "shortest_distances_of_other_pairs_Å": {"Cu–C": 2.87, "Cu–Cu": 3.42}, "lowest_mixture_of_other_formulas": [{"formula": "C3H6N6", "space_group": "P2_1/c", "share_of_atoms": 0.455, "formation_energy_eV_per_atom": -0.23}, {"formula": "C", "share_of_atoms": 0.273}, {"formula": "NH3", "space_group": "P2_13", "share_of_atoms": 0.242, "formation_energy_eV_per_atom": -0.365, "structure_is_from": "the Materials Project"}, {"formula": "Cu", "share_of_atoms": 0.03}], "energy_above_that_mixture_meV_per_atom": 274}, "structure": {"cell": {"a": 7.659, "b": 9.039, "c": 10.804, "alpha": 112.94, "beta": 104.31, "gamma": 99.63}, "sites": [["Cu", "2i", 0.212, -0.007, 0.0931], ["C", "2i", 0.0553, 0.3074, 0.9318], ["C", "2i", 0.0577, 0.7922, 0.3558], ["C", "2i", 0.0732, 0.3653, 0.7355], ["C", "2i", 0.1319, 0.4135, 0.8819], ["C", "2i", 0.1297, 0.8909, 0.2982], ["C", "2i", 0.1432, 0.4803, 0.6782], ["C", "2i", 0.2779, 0.0526, 0.3846], ["C", "2i", 0.3482, 0.1327, 0.5336], ["C", "2i", 0.4304, 0.6215, 0.2356], ["C", "2i", 0.4328, 0.6558, 0.4775], ["C", "2i", 0.4887, 0.2594, 0.3751], ["C", "2i", 0.4936, 0.2835, 0.6053], ["N", "2i", 0.0516, 0.8544, 0.8885], ["N", "2i", 0.0748, 0.8401, 0.1558], ["N", "2i", 0.101, 0.8647, 0.7947], ["N", "2i", 0.1411, 0.8702, 0.6998], ["N", "2i", 0.3452, 0.1184, 0.3073], ["N", "2i", 0.349, 0.1745, 0.0641], ["N", "2i", 0.4418, 0.8444, 0.0643], ["N", "2i", 0.4538, 0.1597, -0.002], ["H", "2i", 0.0293, 0.523, 0.6334], ["H", "2i", 0.0945, 0.3396, 0.0445], ["H", "2i", 0.1054, 0.8341, 0.4704], ["H", "2i", 0.1935, 0.4154, 0.5915], ["H", "2i", 0.2335, 0.5351, 0.9565], ["H", "2i", 0.255, 0.5914, 0.7627], ["H", "2i", 0.29, 0.0794, 0.5942], ["H", "2i", 0.2916, 0.6356, 0.1949], ["H", "2i", 0.3174, 0.5405, 0.4267], ["H", "2i", 0.4116, 0.487, 0.2004], ["H", "2i", 0.4626, 0.6958, 0.6933], ["H", "2i", 0.4795, 0.3313, 0.8127]], "relaxed_in": "r²SCAN+rVV10", "before_relaxation": {"source": "a measured one from the Crystallography Open Database", "space_group": "P-1", "cell": {"a": 7.961, "b": 9.392, "c": 10.763, "alpha": 113.44, "beta": 101.23, "gamma": 101.98}, "sites": [["Cu", "2i", 0.2075, 0.0005, 0.0901], ["C", "2i", 0.0505, 0.2961, 0.9277], ["C", "2i", 0.0629, 0.8007, 0.357], ["C", "2i", 0.0666, 0.3531, 0.7318], ["C", "2i", 0.1232, 0.3981, 0.8755], ["C", "2i", 0.1326, 0.8959, 0.2973], ["C", "2i", 0.1368, 0.4636, 0.6719], ["C", "2i", 0.2798, 0.055, 0.3822], ["C", "2i", 0.3519, 0.1287, 0.5282], ["C", "2i", 0.4269, 0.6376, 0.2425], ["C", "2i", 0.4402, 0.6623, 0.4859], ["C", "2i", 0.4813, 0.2592, 0.3688], ["C", "2i", 0.4951, 0.2754, 0.5978], ["N", "2i", 0.0506, 0.8641, 0.8891], ["N", "2i", 0.0782, 0.8485, 0.1564], ["N", "2i", 0.1005, 0.8686, 0.7922], ["N", "2i", 0.139, 0.8687, 0.6957], ["N", "2i", 0.341, 0.1206, 0.3023], ["N", "2i", 0.3498, 0.1743, 0.0563], ["N", "2i", 0.4236, 0.836, 0.0456], ["N", "2i", 0.4588, 0.1636, 0.0049], ["H", "2i", 0.052, 0.5191, 0.6574], ["H", "2i", 0.0922, 0.3286, 0.0248], ["H", "2i", 0.1016, 0.8383, 0.455], ["H", "2i", 0.1532, 0.4001, 0.5827], ["H", "2i", 0.2111, 0.4982, 0.9376], ["H", "2i", 0.2504, 0.5427, 0.7373], ["H", "2i", 0.3054, 0.081, 0.5804], ["H", "2i", 0.3154, 0.6574, 0.2148], ["H", "2i", 0.3427, 0.5666, 0.4439], ["H", "2i", 0.405, 0.5222, 0.2092], ["H", "2i", 0.4728, 0.6961, 0.6855], ["H", "2i", 0.4894, 0.3224, 0.7985]]}}, "measured": ["Measured at an unlisted temperature: a = 7.961 Å, b = 9.392 Å, c = 10.763 Å, α = 113.44°, β = 101.23° and γ = 101.98° (Shen et al., Journal of the Chemical Society, Dalton Transactions, 1999; COD 7027555). The relaxed volume is 7.2% smaller. In the measured cell, the relaxed fractional coordinates put every atom but H within 0.20 Å of its measured place, and every H within 0.42 Å. A measured place of H is often rough, above all where it was found with X-rays, which hardly see H and put it too near the atom that it is bonded to. One N atom's nearest N in the measured crystal lies at 1.12 Å, and in the relaxed one those two lie 1.19 Å apart. Either the calculation or the measurement may be at fault, since published coordinates are often much less sure than the cell."], "notes_on_the_results": {"notes": ["DFT reaches this structure both by itself and after a learned potential has taken the relaxation's first steps. No distortion of lower symmetry was looked for, except any that an order of spins or orbitals brings, so the crystal may be unstable against one.", "Another state ties with parallel spins, which are shown by convention.", "The lowest orders that were compared lie within 1 meV per magnetic atom of each other, so in this method the crystal would order only below about 10 K, if at all, unless other pairs of spins couple more strongly.", "Its volume ends 7% smaller than in the measured structure from which it began. The calculation leaves out thermal and zero-point expansion.", "Through its 6 N, Cu shares an edge with 1 Cu. That count leaves out C.", "The strongest bonds, judged by their lengths, form separate Cu₂C₂₄N₁₆H₂₄ groups, and the shortest contact between those is H–H at 2.15 Å. Between atoms other than H it is Cu–N at 2.63 Å.", "The magnetic order is undecided, since the lowest states are too close to rank with confidence.", "The band gap is direct, at the zone-boundary point k = (0, 0.5, 0). Both edges of the gap belong to the minority spin. The valence bands are as high at Γ, to within 0.01 eV. Here k is in the reciprocal axes of the conventional cell."]}, "run_times": {"relaxation_and_ground_state": ["The learned potential PET-MAD, first guess at the structure, which DFT may not use (66 atoms): 36 s on 4 vCPUs (Intel Xeon).", "r²SCAN+rVV10 single point, 22 runs: from 4 s (66 atoms, 12 k-points, light settings) to 31 s (132 atoms, 6 k-points, spin-polarised, light settings) on 16 vCPUs, summing to 6.4 min.", "r²SCAN+rVV10 relaxation, 8 runs (spin-polarised): from 25 s (66 atoms, 12 k-points, 12 steps) to 3.1 min (132 atoms, 48 k-points, 2 steps) on 16 vCPUs, summing to 13 min.", "r²SCAN+rVV10 single point with band energies, 2 runs (66 atoms, 96 k-points, spin-polarised): 58 s (bands at 79 k-points) and 1.7 min (bands at 59 k-points) on 16 vCPUs.", "Together these used 6.0 vCPU-hours."]}}